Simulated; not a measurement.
{"formula": "SrIr4B4", "space_group": "P4_2/n", "property": "plasma frequency and Fermi velocity", "method": {"name": "r²SCAN", "program": "The DFT code and BoltzTraP2 26.3.1", "known_error": "In our tests on 28 metals, its plasma frequencies missed the measured ones by 13% in the median and were mostly too high, most of all in the magnets Fe and FeSn, at 1.7 and 2.6 times the measured."}, "notes": ["BoltzTraP2 interpolated the bands from 130 irreducible k-points. The sums over the Fermi surface are at 300 K, without spin–orbit coupling. The plasma frequency is Drude's, unscreened. All electrons are taken to have one mean free path λ, which isn't calculated. Correlations that make electrons heavier are left out."], "structure": {"origin_choice": 2, "cell": {"a": 7.701, "c": 3.95}, "sites": [["Sr", "2a", 0.25, 0.25, 0.25], ["Ir", "8g", 0.0958, 0.6391, 0.146], ["B", "8g", 0.0291, 0.9077, 0.145]], "relaxed_in": "r²SCAN", "starting_structure": "a calculated one from the Alexandria database"}, "values": {"plasma_frequency_eV": 2.88, "rms_fermi_velocity_1e5_m_per_s": 2.76, "resistivity_times_mean_free_path_1e-16_ohm_m2": 19.4, "lowest_plasma_frequency_eV": 1.67, "highest_plasma_frequency_eV": 4.39, "resistivity_times_mean_free_path_along_best_axis_1e-16_ohm_m2": 9.77, "resistivity_times_mean_free_path_along_worst_axis_1e-16_ohm_m2": 38.3}, "ground_state": {"method": "r²SCAN", "program": "dft", "energy_above_hull_meV_per_atom": 0, "magnetic_order": "none"}, "notes_on_the_results": {"notes": ["The plasma frequency is 1.67 eV in the ab plane and 4.39 along c, with a root mean square of 2.88. On their own k-mesh, these sums have 0.54 states per eV and atom at the Fermi level.", "The resistivity times λ is 38.3 × 10⁻¹⁶ Ω m² in the ab plane and 9.77 along c, with a harmonic mean of 19.4."]}, "run_times": {"this_property": ["r²SCAN single point with band energies, 3 runs (18 atoms, 180 k-points): from 8 s (bands at 49 k-points) to 21 s (bands at 320 k-points) on 16 vCPUs (AMD EPYC), summing to 44 s.", "BoltzTraP2, band interpolation and Boltzmann transport, 2 runs (18 atoms, 5 bands): 3 s (49 irreducible k-points) and 3 s (130 irreducible k-points) on 4 vCPUs (AMD EPYC).", "Together these used 12 vCPU-minutes."]}}